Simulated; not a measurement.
{"formula": "Ti4V3", "space_group": "P2_1/m", "property": "altermagnetism and spin splitting", "method": {"name": "r²SCAN", "program": "dft", "known_error": "Its classing of a given order agreed with a second analysis for all 137 antiferromagnets in our tests, so it is as sure as the calculated order and structure."}, "notes": ["In the calculated order, spins are opposed in all of the V1–V1 pairs at 2.77 Å and in none of the V1–V3 pairs at 2.78 Å. An element's sites are numbered as they come in the structure. The real crystal's pattern can be another.", "The remaining notes are on the crystal's structure and ground state.", "r²SCAN can give a metal moments that are too large, or that the real one lacks, and can choose the wrong order.", "r²SCAN's large moments on V made several metals' volumes over 5% too large in our tests."], "values": {"is_altermagnet": false, "largest_spin_moment_within_a_sphere_μB": 2.06}, "structure": {"cell": {"a": 6.978, "b": 4.491, "c": 7.824, "beta": 112.18}, "sites": [["Ti", "2e", -0.0003, 0.25, 0.2529], ["Ti", "2e", 0.1752, 0.25, 0.973], ["Ti", "2e", 0.2885, 0.25, 0.6713], ["Ti", "2e", 0.7259, 0.25, 0.8126], ["V", "2e", 0.427, 0.25, 0.3916], ["V", "2e", 0.5818, 0.25, 0.1089], ["V", "2e", 0.8567, 0.25, 0.5326]], "relaxed_in": "r²SCAN", "starting_structure": "a calculated one from the Open Quantum Materials Database"}, "ground_state": {"method": "r²SCAN", "program": "dft", "energy_above_hull_meV_per_atom": 8, "magnetic_order": "antiferromagnetic"}, "notes_on_the_results": {"notes": ["It isn't an altermagnet, since an inversion takes one spin's atoms to the other's, which makes the two spins' bands the same at every k-point. None of the orders that were searched is one."]}}